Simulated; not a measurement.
{"formula": "ZnSb4(NH3)6S7", "space_group": "P-1", "property": "effective masses", "method": {"name": "r²SCAN+rVV10 without spin–orbit coupling or phonons, as the bare bands' conductivity masses, averaged over each edge's carriers at 300 K", "program": "The DFT code and BoltzTraP2 26.3.1", "known_error": "We have no test on bands as narrow as its holes', whose masses depend strongly on the functional, and whose real carriers often hop as small polarons, while in our tests the electrons' masses of 12 semiconductors were 8% off HSE06's."}, "notes": ["A carrier's mass is the harmonic mean over directions.", "The distance to the next band is the least at one k-point, among the states within 0.1 eV of the edge.", "Spin–orbit coupling on its heavy atoms can change the masses markedly.", "Coordinates of k are in the reciprocal axes of the conventional cell.", "The remaining notes are on the crystal's structure and ground state.", "The gap in r²SCAN+rVV10 is typically 20 to 30% too narrow, by our tests."], "structure": {"cell": {"a": 7.16, "b": 11.677, "c": 12.421, "alpha": 104.56, "beta": 89.63, "gamma": 99.84}, "sites": [["Zn", "2i", 0.17, 0.2453, 0.3397], ["Sb", "2i", 0.1864, 0.216, 0.815], ["Sb", "2i", 0.2626, 0.5238, 1.0025], ["Sb", "2i", 0.2839, 0.7016, 0.2865], ["Sb", "2i", 0.3772, 0.8851, 0.0635], ["N", "2i", -0.0069, 0.3736, 0.3124], ["N", "2i", 0.0883, 0.8644, 0.6249], ["N", "2i", 0.1366, 0.1481, 0.1628], ["N", "2i", 0.2091, 0.3485, 0.5111], ["N", "2i", 0.3493, 0.1233, 0.372], ["N", "2i", 0.4279, 0.3593, 0.3076], ["H", "2i", 0.0664, 0.1923, 0.1198], ["H", "2i", 0.0503, 0.6293, 0.7664], ["H", "2i", 0.0676, 0.9341, 0.5937], ["H", "2i", 0.0658, 0.4585, 0.3456], ["H", "2i", 0.122, 0.3109, 0.5629], ["H", "2i", 0.1245, 0.6353, 0.6418], ["H", "2i", 0.0624, 0.0629, 0.1471], ["H", "2i", 0.1611, 0.8124, 0.5666], ["H", "2i", 0.1772, 0.8998, 0.6932], ["H", "2i", 0.1849, 0.4336, 0.5203], ["H", "2i", 0.2645, 0.1451, 0.1269], ["H", "2i", 0.2768, 0.0408, 0.3744], ["H", "2i", 0.3452, 0.3562, 0.5401], ["H", "2i", 0.4167, 0.4481, 0.332], ["H", "2i", 0.4478, 0.1068, 0.3132], ["H", "2i", 0.4237, 0.1583, 0.4461], ["H", "2i", 0.4673, 0.651, 0.6424], ["H", "2i", 0.4731, 0.3427, 0.2281], ["S", "2i", 0.0336, 0.6481, 0.9799], ["S", "2i", 0.0579, 0.8429, 0.3471], ["S", "2i", 0.2806, 0.4235, 0.8005], ["S", "2i", 0.3048, 0.6394, 0.4513], ["S", "2i", 0.344, 0.9483, 0.8864], ["S", "2i", 0.4362, 0.1329, 0.6915], ["S", "2i", 0.4663, 0.2835, 0.0151]], "relaxed_in": "r²SCAN+rVV10", "starting_structure": "a calculated one from the Materials Project"}, "values": {"electron_mass_mₑ": 0.81, "electron_masses_by_direction_mₑ": {"at 6° from [110]": 0.33, "at 22° from [1−10]": 1.9, "normal to the ab plane": 9.8}, "electron_mass_within_layers_mₑ": 0.55, "electron_density_of_states_mass_mₑ": 1.3, "effective_density_of_conduction_states_at_300_K_per_cm3": 3.6e+19, "conduction_bottom_at": "zone-boundary point k = (0, 0.5, −0.5)", "distance_to_the_next_conduction_band_eV": 0.1, "hole_mass_mₑ": 6.0, "hole_masses_by_direction_mₑ": {"at 13° from a": 4.2, "at 16° from the normal to the ac plane": 5.0, "at 10° from c": 16}, "hole_mass_within_layers_mₑ": 4.8, "hole_density_of_states_mass_mₑ": 6.9, "effective_density_of_valence_states_at_300_K_per_cm3": 4.5e+20, "valence_top_at": "near k = (0.3, 0.31, −0.12)", "distance_to_the_next_valence_band_eV": 0.01}, "ground_state": {"method": "r²SCAN+rVV10", "program": "dft", "energy_above_hull_meV_per_atom": 0, "magnetic_order": "none"}, "run_times": {"this_property": ["r²SCAN+rVV10 single point with band energies, 7 runs (72 atoms, 12 k-points): from 13 s (bands at 1 k-point) to 2.1 min (bands at 320 k-points) on 16 vCPUs (AMD EPYC), summing to 8.6 min.", "BoltzTraP2, band interpolation and Boltzmann transport (72 atoms, 9 bands, 599 irreducible k-points): 26 s on 4 vCPUs (AMD EPYC).", "Together these used 2.3 vCPU-hours."]}}